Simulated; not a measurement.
{"formula": "SrHfO3", "space_group": "P4/mbm", "property": "Bader charges", "method": {"name": "r²SCAN, with Bader's analysis of the density", "program": "our DFT code", "known_error": "In our tests on over 100 crystals, our DFT code's and VASP's mean charges of an element differed by 0.01 e in the median, and by about 0.3 e at most, in perchlorates, where our DFT code's match a calculation with all the electrons."}, "notes": ["A Bader charge is not an oxidation state: in a salt it's usually smaller, and in an alloy it also counts how the atoms share the space.", "Our own script averages the atoms' charges, and gives any maximum of the density on a bond between two like atoms of a non-metal or metalloid to those atoms.", "The values leave out spin–orbit coupling.", "The remaining notes are on the crystal's structure and ground state.", "The gap in r²SCAN is typically 20 to 30% too narrow, by our tests."], "caution": "The crystal's structure or ground state is in some doubt; see the notes after the results.", "values": {"mean_charges_e": {"Sr": 1.63, "Hf": 2.68, "O": -1.44}, "mean_basin_volumes_Å3": {"Sr": 16.6, "Hf": 9.7, "O": 14.1}}, "structure": {"cell": {"a": 5.748, "c": 4.152}, "sites": [["Sr", "2c", 0, 0.5, 0.5], ["Hf", "2a", 0, 0, 0], ["O", "2b", 0, 0, 0.5], ["O", "4g", 0.1983, 0.6983, 0]], "relaxed_in": "r²SCAN", "starting_structure": "a calculated one from the Materials Project"}, "ground_state": {"method": "r²SCAN", "program": "our DFT code", "energy_above_hull_meV_per_atom": 13, "magnetic_order": "none"}, "notes_on_the_results": {"notes": ["The remaining notes are on the crystal's structure and ground state.", "The crystal lies 13 meV per atom above another structure of this formula, one from the Materials Project in space group Pnma."]}, "run_times": {"this_property": ["Our DFT code, r²SCAN single point with Bader charges (10 atoms, 300 k-points): 13 s on 4 vCPUs (AMD EPYC)."]}}